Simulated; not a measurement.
{"formula": "SrBi2Nb2O9", "space_group": "Cmc2_1", "property": "the optical frequencies, with the atoms that move in each", "method": {"name": "lattice dynamics at Γ, starting from the crystal as relaxed in r²SCAN+D4", "program": "our DFT code", "run_in": "r²SCAN+D4", "as_run": ["Our DFT code calculated the vibrations at Γ from displacements in r²SCAN+D4, for the relaxed crystal."], "in_general": "The harmonic frequencies at the zone centre of the primitive cell are calculated in the ground state's own method and magnetic order, for a metal or an insulator. They leave out the longitudinal shift, anharmonicity and the rest of the zone, so they can't show that a crystal is stable. Against 15 or more crystals' measurements, r²SCAN's and HSE06's highest frequency was typically 2 or 3% off, more if soft. Our DFT code gives the force constants, or VASP the forces on displaced atoms, from which our own scripts take them. The scripts impose the crystal's symmetry and the acoustic sum rule, and find the modes."}, "notes": ["Our DFT code calculated the vibrations at Γ from displacements in r²SCAN+D4, for the relaxed crystal."], "structure": {"cell": {"a": 24.842, "b": 5.554, "c": 5.564}, "sites": [["Sr", "4a", 0, 0.2491, 0], ["Bi", "8b", 0.1997, 0.2205, 0.0687], ["Nb", "8b", 0.0841, 0.2509, 0.4948], ["O", "4a", 0, 0.2976, 0.4633], ["O", "8b", 0.068, 0.0209, 0.7395], ["O", "8b", 0.0854, 0.4714, 0.1943], ["O", "8b", 0.1576, 0.1846, 0.4614], ["O", "8b", 0.2496, 0.4821, 0.278]], "relaxed_in": "r²SCAN+D4", "starting_structure": "a calculated one from the Materials Project"}, "values": {"lowest_optical_vibration_at_Γ_in_cm⁻¹": 35, "highest_vibration_at_Γ_without_the_longitudinal_shift_in_cm⁻¹": 891}, "notes_on_the_results": {"notes": ["Optical vibrations at Γ in cm⁻¹, each with the element that has the largest share of its kinetic energy: 35 (57% Bi), 42 (86% Bi), 44 (51% Bi), 49 (56% Bi), 74 (78% Bi), 77 (74% Bi), 80 (97% Bi), 80 (82% Bi), 98 (64% O), 101 (60% O), 102 (64% Bi), 109 (47% Nb), 124 (57% Bi), 124 (49% Nb), 130 (60% O), 139 (65% Sr), 140 (86% Sr), 143 (72% Bi), 145 (71% O), 149 (56% Nb), 154 (73% Sr), 155 (84% Bi), 161 (74% O), 165 (58% Sr), 170 (41% Sr), 182 (46% Nb), 183 (57% Sr), 198 (71% O), 204 (74% O), 209 (66% O), 223 (75% O), 224 (64% O), 226 (88% O), 232 (60% O), 237 (84% O), 248 (90% O), 249 (82% O), 250 (93% O), 261 (87% O), 268 (96% O), 273 (55% O), 274 (89% O), 280 (84% O), 308 (96% O), 310 (98% O), 311 (94% O), 315 (61% Nb), 328 (97% O), 329 (56% O), 331 (64% O), 332 (70% Nb), 351 (86% O), 363 (98% O), 363 (55% Nb), 366 (98% O), 407 (98% O), 423 (100% O), 424 (93% O), 427 (89% O), 436 (91% O), 444 (92% O), 445 (98% O), 449 (95% O), 452 (90% O), 457 (97% O), 489 (99% O), 516 (96% O), 546 (96% O), 558 (98% O), 573 (99% O), 573 (98% O), 592 (98% O), 619 (93% O), 637 (86% O), 639 (89% O), 639 (87% O), 647 (86% O), 741 (97% O), 789 (86% O), 891 (99% O), 891 (99% O). In a polar crystal these are the transverse frequencies.", "Each element's frequency in cm⁻¹, if one of its atoms moved in every primitive cell, all in step, with the other atoms held, as a root mean square over sites and directions: Sr 157, Bi 120, Nb 291 and O 434. The root mean square of all the frequencies at Γ, with the three acoustic ones as zero, is 370 cm⁻¹."]}, "run_times": {"this_calculation": ["Our DFT code, r²SCAN+D4 finite-difference Γ-point phonons with their ground state (28 atoms, 48 k-points): 8.2 min on 16 vCPUs (Intel Xeon)."]}}